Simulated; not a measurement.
{"formula": "La2Pd6Al", "space_group": "P-3m1", "property": "relaxed structure and formation energy", "method": {"name": "r²SCAN", "program": "dft", "known_error": "On alloys and other crystals with few anions or none in our tests, it missed measured formation enthalpies by 0.05 eV per atom and volumes by 1.5% on average. Its competing phases and elements may have used any of our builds. Put on one zero, their energies agreed within 0.13 meV per atom in nine of ten, but about one magnetic run in fifty ended in another state."}, "notes": ["A learned potential took the relaxation's first steps, and DFT finished it. No distortion of lower symmetry was looked for, except any that an order of spins or orbitals brings, so the crystal may be unstable against one.", "The hull is built from a list of measured and predicted phases of these elements, in the same method. Most of those were relaxed by a learned potential and then loosely by DFT, which in a few left the potential's cell as it was.", "In our tests the cohesive energies of 22 transition metals missed by 0.4 eV per atom on average, and a compound carries its elements' errors in proportion.", "The states at the Fermi level are averaged over about 0.1 eV.", "The formation energy is relative to double hcp La, fcc Pd (ferromagnetic in r²SCAN, unlike the real metal; the moments lower that metal by about 10 meV per Pd atom) and fcc Al."], "structure": {"cell": {"a": 5.78, "c": 5.908}, "sites": [["La", "2d", "1/3", "2/3", 0.1982], ["Pd", "6i", 0.1701, 0.8299, 0.6931], ["Al", "1a", 0, 0, 0]], "relaxed_in": "r²SCAN", "before_relaxation": {"source": "a calculated one from the Open Quantum Materials Database", "space_group": "P-3m1", "cell": {"a": 5.81, "c": 5.904}, "sites": [["La", "2d", "1/3", "2/3", 0.1996], ["Pd", "6i", 0.1705, 0.8295, 0.6936], ["Al", "1a", 0, 0, 0]]}}, "values": {"formation_energy_eV_per_atom": -0.883, "energy_above_hull_meV_per_atom": 11, "cohesive_energy_eV_per_atom": 4.89, "band_gap_eV": 0.0, "states_at_fermi_level_per_eV_per_atom": 0.26, "unenhanced_sommerfeld_coefficient_mJ_per_K2_per_mol_of_atoms": 0.62, "density_g_per_cm3": 9.16, "volume_Å3_per_atom": 18.99, "magnetic_order": "none", "dimensions_of_bonding": 3, "is_polar": false, "nearest_neighbours_Å": {"Pd–Al": 2.49, "La–Pd": 2.96}, "neighbours": {"La": "12 Pd (6 at 2.96, 3 at 3.35 and 3 at 3.40 Å)", "Pd": "1 Al at 2.49 Å, 6 Pd (2 at 2.83, 2 at 2.85 and 2 at 2.95 Å) and 4 La (2 at 2.96, 1 at 3.35 and 1 at 3.40 Å)", "Al": "6 Pd at 2.49 Å"}, "shortest_distances_of_other_pairs_Å": {"La–Al": 3.54}, "lowest_mixture_of_other_formulas": [{"formula": "La4Pd12Al", "space_group": "Im-3m", "share_of_atoms": 0.515, "formation_energy_eV_per_atom": -0.881, "structure_is_by_analogy": true}, {"formula": "LaPd5Al2", "space_group": "I4/mmm", "share_of_atoms": 0.323, "formation_energy_eV_per_atom": -0.901, "structure_is_by_analogy": true}, {"formula": "La3Pd5", "space_group": "Fdd2", "share_of_atoms": 0.162, "formation_energy_eV_per_atom": -0.879, "structure_is_by_analogy": true}], "energy_above_that_mixture_meV_per_atom": 4}, "notes_on_the_results": {"notes": ["The crystal lies 11 meV per atom above another structure of this formula, one built by analogy with a form of La₂Pd₆Be, in space group R-3m. That structure has a formation energy of −0.894 eV per atom and 19.1 Å³ per atom, and is listed with 9 atoms in its primitive cell. On its own mesh of k-points, that structure's gap is zero in r²SCAN.", "The relaxed crystal is itself among the listed phases, one from OQMD.", "No lower state came from starting with parallel spins."]}, "run_times": {"relaxation_and_ground_state": ["The learned potential PET-MAD, first guess at the structure, which DFT may not use (9 atoms): 14 s on 4 vCPUs (AMD EPYC).", "r²SCAN single point, 5 runs (9 atoms): from 5 s (180 k-points, light settings) to 51 s (675 k-points) on 4 vCPUs, summing to 83 s.", "r²SCAN relaxation (9 atoms, 336 k-points, 5 steps): 14 s on 4 vCPUs (AMD EPYC 9R45).", "r²SCAN single point with band energies (9 atoms, 336 k-points, bands at 189 k-points): 48 s on 4 vCPUs (Intel Xeon Platinum 8259CL).", "Together these used 11 vCPU-minutes."]}}